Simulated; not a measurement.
{"formula": "HoNi5Si3", "space_group": "Pnma", "property": "electric field gradients and quadrupole couplings", "method": {"name": "r²SCAN", "program": "our DFT code", "known_error": "In our tests on 74 crystals, 83 quadrupole couplings of various elements lay typically 10% from the measured ones, and within 25% four times in five, though small ones can be far off."}, "notes": ["The gradients are for atoms at rest. Vzz is the tensor's principal value of largest size. A coupling is the size of eQVzz/h, for the isotope's tabulated quadrupole moment Q (Stone, IAEA, INDC(NDS)-0833, 2021). A site's number counts its element's sites in the structure's order.", "In our tests on five metals of lanthanides with 4f in the core, each relaxed in both codes, our DFT code's and VASP's gradients at atoms other than the lanthanide and Pt differed by up to a quarter, and small ones and their asymmetries by more.", "Any hyperfine field from the 4f moments of Ho is left out.", "The remaining notes are on the crystal's structure and ground state.", "Ho is calculated as trivalent, with its 4f electrons held in the core, so their moment and levels are left out. Its PAW file is pslibrary's, regenerated with an added f projector that was set by agreement with VASP."], "caution": "Some of these results are doubtful; see the notes after them.", "structure": {"cell": {"a": 18.533, "b": 3.755, "c": 6.567}, "sites": [["Ho", "4c", 0.1439, 0.25, 0.1232], ["Ni", "4c", 0.0154, 0.25, 0.3848], ["Ni", "4c", 0.1152, 0.25, 0.6448], ["Ni", "4c", 0.2934, 0.25, 0.9314], ["Ni", "4c", 0.3006, 0.25, 0.3158], ["Ni", "4c", 0.4945, 0.25, 0.6342], ["Si", "4c", 0.2375, 0.25, 0.6226], ["Si", "4c", 0.414, 0.25, 0.92], ["Si", "4c", 0.426, 0.25, 0.3443]], "relaxed_in": "r²SCAN", "starting_structure": "a calculated one from the Materials Project"}, "values": {"sites": {"Ho": {"Vzz_1e21_V_per_m2": null}, "Ni1": {"Vzz_1e21_V_per_m2": 1.87, "asymmetry": 0.19, "Vzz_axis": "at 53° to its shortest bond (to Si)", "isotope": "61Ni", "quadrupole_coupling_size_MHz": 7.33, "highest_NQR_line_MHz": 3.69}, "Ni2": {"Vzz_1e21_V_per_m2": -1.5, "asymmetry": 0.41, "Vzz_axis": "at 59° to its shortest bond (to Si)", "isotope": "61Ni", "quadrupole_coupling_size_MHz": 5.86, "highest_NQR_line_MHz": 3.01}, "Ni3": {"Vzz_1e21_V_per_m2": -2.69, "asymmetry": 0.54, "Vzz_axis": "at 61° to its shortest bond (to Si)", "isotope": "61Ni", "quadrupole_coupling_size_MHz": 10.6, "highest_NQR_line_MHz": 5.52}, "Ni4": {"Vzz_1e21_V_per_m2": -2.21, "asymmetry": 0.08, "Vzz_axis": "towards a neighbouring Ni", "isotope": "61Ni", "quadrupole_coupling_size_MHz": 8.66, "highest_NQR_line_MHz": 4.33}, "Ni5": {"Vzz_1e21_V_per_m2": -1.99, "asymmetry": 0.77, "Vzz_axis": "along b", "isotope": "61Ni", "quadrupole_coupling_size_MHz": 7.79, "highest_NQR_line_MHz": 4.26}, "Si1": {"Vzz_1e21_V_per_m2": 0.53, "asymmetry": 0.26}, "Si2": {"Vzz_1e21_V_per_m2": 3.37, "asymmetry": 0.68}, "Si3": {"Vzz_1e21_V_per_m2": -2.11, "asymmetry": 0.64}}}, "ground_state": {"method": "r²SCAN", "program": "our DFT code", "energy_above_hull_meV_per_atom": 0, "magnetic_order_without_4f_moments": "none"}, "notes_on_the_results": {"notes": ["In 10²¹ V/m², Vzz comes out as +5.32 (asymmetry 0.20) at Ho. That isn't given as a value, since the 4f electrons are frozen as a round shell, which leaves out their own gradient.", "By Löwdin's projections, Ni3's d orbitals hold 8.87 electrons, and dxy + dx²−y² − (dxz + dyz)/2 − dz² is +0.02, with z along the axis of Vzz; Ni4's d orbitals hold 8.87 electrons, and dxy + dx²−y² − (dxz + dyz)/2 − dz² is +0.01, with z along the axis of Vzz; Ni5's d orbitals hold 8.87 electrons, and dxy + dx²−y² − (dxz + dyz)/2 − dz² is −0.01, with z along the axis of Vzz. These counts move charge from anions to cations, so they compare only between sites with like neighbours, and to about 0.03 electron. A positive imbalance makes Vzz more positive, but uneven p orbitals, which aren't counted, often outweigh it.", "The gradient at Ni1, Ni2, Ni3, Ni4 and Ni5 is less sure than the known error says. In our repeats of gradients over 0.3 × 10²¹ V/m² that passed our other checks, our DFT code's and VASP's sizes differed by over a quarter at 17 of 48 sites of Ni and 12 of 44 of Ir, against 4% of all others.", "At Si1, Si2 and Si3, a coarser mesh of k-points may change the gradient by up to a quarter, or by 0.04 × 10²¹ V/m² where it is small."]}, "run_times": {"this_property": ["Our DFT code, r²SCAN single point with electric field gradients, 2 runs (36 atoms): 46 s (140 k-points) and 50 s (216 k-points) on 16 vCPUs (AMD EPYC).", "Our DFT code, r²SCAN single point (36 atoms, 200 k-points): 67 s on 16 vCPUs (AMD EPYC).", "Together these used 43 vCPU-minutes."]}}